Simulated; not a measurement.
{"formula": "Ti4ON3", "space_group": "Pm-3m", "property": "lattice thermal conductivity", "of": {"temperature_K": 300}, "method": {"name": "the phonons' Boltzmann equation with three-phonon, four-phonon and isotope scattering but none by electrons, and wave-like tunnelling between branches, on forces from r²SCAN", "program": "The DFT code, phono3py 4.13 and FourPhonon 1.3, with our own scripts for the force constants", "known_error": "In our test on six metals, against the lattice's part in published calculations that have the electrons' scattering, three came within 15% and three were about 2 to 4 times too high, and four carbides and nitrides that we checked for their high values were 4 to 9 times too high."}, "notes": ["The conductivity is the ordered model's. Scattering by disorder is left out, so the disordered alloy's may be several times lower, above all where it mixes unlike masses.", "The conductivity is a mean over directions, for the perfect lattice as it is at 0 K, whether or not that survives to this temperature.", "The force constants were fitted to the forces in 62 randomly displaced supercells, without the long-range forces of Born charges, which need a gap.", "In r²SCAN the crystal has no gap, or one of under 0.1 eV. Heat that electrons carry, which is most of a good metal's, is left out, and so is their scattering of phonons. In our test, InAs, InSb and black phosphorus, whose calculated gaps are under 0.1 eV, came within 13% of their measured conductivities. Cu, TiC and θ-TaN came within 15% of the lattice's part in published calculations that have that scattering, but W was 4 times as high. Al was about 2 to 3.5 times as high as published even without it. TiN, HfN, TaC and NbC, which were checked for their high values, were 4 to 9 times as high as published lattice parts.", "The strongest bonds set the cubic forces' share, which says little of a loosely held atom.", "The carriers' medians are weighted by the heat that each mode carries, and that of the free path needn't be the product of the other two. These medians follow whichever modes still carry the heat, so more scattering can raise them.", "Branches are counted from the lowest at each wavevector.", "The phonons' mesh has 1,331 wavevectors, and a listed mode's share of the heat is that of all its equivalent wavevectors together. The modes nearest Γ also stand for the longer waves that the mesh misses, so their shares, and those of the lowest frequencies, depend on the mesh. The four-phonon rates are sampled at random, so the lifetime and share of a mode that is scattered mostly that way can be far off.", "Tunnelling between branches is in the conductivity, and is left out of the shares of the heat and of the medians. Tunnelling isn't calculated again for any figure in grains, with one isotope or without four-phonon scattering.", "The grains' walls are taken to scatter every phonon.", "The heat capacity and the diffusivity too are the vibrations' alone.", "The supercells' electrons are smeared by 0.2 eV, which weakens any anomaly that comes from the Fermi surface.", "Wavevectors q are in the reciprocal axes of the conventional cell."], "caution": "Some of these results are doubtful; see the notes after them.", "structure": {"cell": {"a": 4.238}, "sites": [["Ti", "1a", 0, 0, 0], ["Ti", "3c", 0, 0.5, 0.5], ["O", "1b", 0.5, 0.5, 0.5], ["N", "3d", 0.5, 0, 0]], "relaxed_in": "r²SCAN", "starting_structure": "an ordered model of a disordered alloy, made by putting other elements into a structure from the Materials Project or the Crystallography Open Database and relaxing it with the learned potential PET-OMat"}, "values": {"conductivity_W_per_m_K": 57, "isotopically_pure_conductivity_W_per_m_K": 65, "conductivity_in_100_nm_grains_W_per_m_K": 22, "lattice_thermal_diffusivity_mm2_per_s": 17, "isochoric_heat_capacity_MJ_per_m3_K": 3.31, "heat_carriers": {"median_free_path_nm": 220, "median_speed_km_per_s": 4.7, "median_lifetime_ps": 39, "percent_of_heat_capacity_that_carries_half_the_heat": 1.1}, "frequency_below_which_heat_is_carried_cm-1": {"50%": 140, "90%": 201}, "percent_of_heat_by_frequency_cm-1": {"0 to 100": 19, "100 to 125": 22, "125 to 150": 18, "150 to 175": 23, "175 to 200": 7, "200 to 225": 7, "over 225": 4}, "percent_of_heat_by_branch": {"1": 40, "2": 22, "3": 22, "4": 2, "5": 3, "6": 5, "7 to 24": 6}, "modes_that_carry_the_most_heat": [{"branch": 3, "at": "q = (1/11, 1/11, 1/11)", "equivalent_wavevectors": 8, "frequency_cm-1": 112, "speed_km_per_s": 8.9, "lifetime_ps": 98, "percent_of_heat": 6.3}, {"branch": 3, "at": "q = (2/11, 1/11, 1/11)", "equivalent_wavevectors": 24, "frequency_cm-1": 160, "speed_km_per_s": 7.9, "lifetime_ps": 37, "percent_of_heat": 4.7}, {"branch": 1, "at": "q = (3/11, 2/11, 1/11)", "equivalent_wavevectors": 48, "frequency_cm-1": 136, "speed_km_per_s": 4.7, "lifetime_ps": 59, "percent_of_heat": 4.4}, {"branch": 3, "at": "q = (2/11, 1/11, 0)", "equivalent_wavevectors": 24, "frequency_cm-1": 150, "speed_km_per_s": 8.3, "lifetime_ps": 28, "percent_of_heat": 4.0}, {"branch": 1, "at": "q = (3/11, 1/11, 0)", "equivalent_wavevectors": 24, "frequency_cm-1": 111, "speed_km_per_s": 4.7, "lifetime_ps": 92, "percent_of_heat": 3.9}, {"branch": 1, "at": "q = (2/11, 1/11, 0)", "equivalent_wavevectors": 24, "frequency_cm-1": 79, "speed_km_per_s": 4.8, "lifetime_ps": 74, "percent_of_heat": 3.8}, {"branch": 1, "at": "q = (4/11, 1/11, 0)", "equivalent_wavevectors": 24, "frequency_cm-1": 142, "speed_km_per_s": 4.2, "lifetime_ps": 110, "percent_of_heat": 3.6}, {"branch": 1, "at": "q = (3/11, 2/11, 0)", "equivalent_wavevectors": 24, "frequency_cm-1": 124, "speed_km_per_s": 4.5, "lifetime_ps": 92, "percent_of_heat": 3.5}], "heat_capacity_weighted_anharmonic_linewidth_percent_of_frequency": 0.94, "cubic_forces_at_classical_thermal_displacements_percent_of_harmonic": 14, "four_phonon_percent_of_heat_carrying_phonons_scattering": 30, "tunnelling_percent_of_conductivity": 1}, "ground_state": {"method": "r²SCAN", "program": "dft", "energy_above_hull_meV_per_atom": 59, "magnetic_order": "none"}, "notes_on_the_results": {"notes": ["Its phonons live so long that scattering by electrons, which is left out, may well dominate. So the conductivity may be several times too high, and fall too fast with temperature.", "The conductivity would be 60% higher without four-phonon scattering, and 1% higher in the relaxation-time approximation. The rise without four-phonon scattering is more than those collisions' share suggests, partly since it rests on modes with little other scattering, which are sampled coarsely.", "Our own correction for the longest sound waves, which phono3py's mesh samples poorly, gives 7% of the conductivity.", "A separate calculation of its harmonic spectrum, by frozen waves, found no imaginary mode at its own wavevectors."]}, "run_times": {"this_property": ["Drawing of randomly displaced supercells: 1 s on 4 vCPUs (Intel Xeon).", "r²SCAN single point, 66 runs: from 8 s (24 atoms, 72 k-points) to 54 s (40 atoms, 128 k-points) on 16 vCPUs (AMD EPYC), summing to 22 min.", "phono3py and FourPhonon, phonon Boltzmann transport with three-phonon scattering and randomly sampled four-phonon processes, after a fit of force constants to given forces (8 atoms, 1,331 three-phonon q-points): 56 s on 16 vCPUs (Intel Xeon).", "Together these used 6.0 vCPU-hours."]}}